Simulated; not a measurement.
{"formula": "Rh14ZnAl", "space_group": "P4/mmm", "property": "relaxed structure and formation energy", "method": {"name": "r²SCAN", "program": "dft", "known_error": "On alloys and other crystals with few anions or none in our tests, it missed measured formation enthalpies by 0.05 eV per atom and volumes by 1.5% on average. Its competing phases and elements may have used any of our builds. Put on one zero, their energies agreed within 0.13 meV per atom in nine of ten, but about one magnetic run in fifty ended in another state."}, "notes": ["A learned potential took the relaxation's first steps, and DFT finished it. No distortion of lower symmetry was looked for, except any that an order of spins or orbitals brings, so the crystal may be unstable against one.", "The hull is built from a list of measured and predicted phases of these elements, in the same method. Most of those were relaxed by a learned potential and then loosely by DFT, which in a few left the potential's cell as it was.", "In our tests the cohesive energies of 22 transition metals missed by 0.4 eV per atom on average, and a compound carries its elements' errors in proportion.", "The states at the Fermi level are averaged over about 0.1 eV.", "A label such as Rh1 counts that element's sites, in the structure's order.", "The formation energy is relative to fcc Rh, hcp Zn and fcc Al.", "Our list of phases has no other structure of this formula, so none was compared."], "structure": {"cell": {"a": 5.364, "c": 7.618}, "sites": [["Rh", "1a", 0, 0, 0], ["Rh", "1c", 0.5, 0.5, 0], ["Rh", "2e", 0, 0.5, 0.5], ["Rh", "2f", 0, 0.5, 0], ["Rh", "8r", 0.2507, 0.2507, 0.2477], ["Zn", "1b", 0, 0, 0.5], ["Al", "1d", 0.5, 0.5, 0.5]], "relaxed_in": "r²SCAN", "before_relaxation": {"source": "a calculated one from the Alexandria database", "space_group": "P4/mmm", "cell": {"a": 5.42, "c": 7.703}, "sites": [["Rh", "1a", 0, 0, 0], ["Rh", "1c", 0.5, 0.5, 0], ["Rh", "2e", 0, 0.5, 0.5], ["Rh", "2f", 0, 0.5, 0], ["Rh", "8r", 0.2509, 0.2509, 0.2483], ["Zn", "1b", 0, 0, 0.5], ["Al", "1d", 0.5, 0.5, 0.5]]}}, "values": {"formation_energy_eV_per_atom": -0.168, "energy_above_hull_meV_per_atom": 48, "cohesive_energy_eV_per_atom": 5.24, "band_gap_eV": 0.0, "states_at_fermi_level_per_eV_per_atom": 0.96, "unenhanced_sommerfeld_coefficient_mJ_per_K2_per_mol_of_atoms": 2.26, "density_g_per_cm3": 11.61, "volume_Å3_per_atom": 13.7, "magnetic_order": "none", "dimensions_of_bonding": 3, "is_polar": false, "nearest_neighbours_Å": {"Rh–Rh": 2.67, "Rh–Al": 2.68, "Rh–Zn": 2.68}, "neighbours": {"Rh1, Rh2 and Rh4": "12 Rh at 2.67 to 2.68 Å [cuboctahedron]", "Rh3": "2 Zn at 2.68 Å, 2 Al at 2.68 Å and 8 Rh at 2.70 Å [cuboctahedron]", "Rh5": "10 Rh at 2.67 to 2.70 Å, 1 Al at 2.70 Å and 1 Zn at 2.70 Å [cuboctahedron]", "Zn": "12 Rh (4 at 2.68 and 8 at 2.70 Å) [cuboctahedron]", "Al": "12 Rh (4 at 2.68 and 8 at 2.70 Å) [cuboctahedron]"}, "shortest_distances_of_other_pairs_Å": {"Zn–Al": 3.79}, "lowest_mixture_of_other_formulas": [{"formula": "Rh", "share_of_atoms": 0.75}, {"formula": "Rh2ZnAl", "space_group": "P4/mmm", "share_of_atoms": 0.25, "formation_energy_eV_per_atom": -0.865, "structure_is_from": "OQMD"}], "energy_above_that_mixture_meV_per_atom": 48}, "notes_on_the_results": {"notes": ["No lower state came from starting with parallel or opposed spins."]}, "run_times": {"relaxation_and_ground_state": ["The learned potential PET-MAD, first guess at the structure, which DFT may not use (16 atoms): 10 s on 4 vCPUs (Intel Xeon).", "r²SCAN single point, 16 runs (16 atoms): from 9 s (36 k-points, spin-polarised) to 64 s (216 k-points, spin-polarised, light settings) on 4 vCPUs, summing to 7.0 min.", "r²SCAN single point, 4 runs: from 16 s (16 atoms, 972 k-points) to 40 s (32 atoms, 128 k-points, spin-polarised, light settings) on 16 vCPUs (Intel Xeon), summing to 1.8 min.", "r²SCAN relaxation (16 atoms, 245 k-points, 5 steps): 19 s on 16 vCPUs (Intel Xeon).", "r²SCAN single point with band energies (16 atoms, 216 k-points, bands at 100 k-points): 34 s on 16 vCPUs (Intel Xeon).", "Together these used 71 vCPU-minutes."]}}